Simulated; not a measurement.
{"series": "Core levels of the products of the adsorption of the compounds MMe3 on bare Al(111)", "what_changes": "the central atom M", "about": "These values are gathered from the members' own records, and the series may have further members that aren't given here. A pair of members is compared in the methods that have both. The methods disagree on it if two put it in opposite orders, each by more than any stated margin, and it's otherwise too close to tell if one is within that margin. Signs are counted likewise. A percentage is null where the mean size is within the margin. Agreement between methods doesn't show that they're right.", "quantities": [{"quantity": "shift of the named atom's line from the free molecule's, in eV", "methods_and_checks": ["Plane-wave PAW DFT in VASP 6.6.1, as the difference of total energies with and without a core hole, corrected on a surface for the hole's periodic images. Each functional takes the same structure, which r²SCAN+rVV10 in our DFT code relaxed, mostly from a learned potential's proposal. Each element's binding energies are tied to one measured line, so the functionals' agreement on their size shows little, and it's their changes between members that test them. The runs have a frozen core, and on our test molecules r²SCAN's 2p shifts of Al, Si, P and S were on average 6 to 7% larger than all-electron PySCF's, by up to 0.6 eV, and some metals' were off by as large a share or more. A small shift whose initial- and final-state parts nearly cancel can be off by a larger one. A member with unlike atoms of an element gives the sort that its note names. Unless the quantity names an element, that atom can be of another element from one member to the next, as the one that binds comes first. Outside metals each face has its own zero, its vacuum level, so a change of binding energy between faces includes that of their potentials, and spectra wouldn't show it as it stands. Members can differ in their site and coverage, and their own records have the known errors."], "members": [{"member": "GaMe3", "note": "2p3/2 of Ga in C2H6Ga, bonded to 2 C, and to 2 Al of the surface; counted from free GaMe3's Ga bonded to 3 C; its sort is unchecked against measurements", "r²SCAN": -2.89, "RPBE": -2.86, "PBEsol": -2.79}, {"member": "InMe3", "note": "3d5/2 of In in C2H6In, bonded to 2 C, and to 2 Al of the surface; counted from free InMe3's In bonded to 3 C; its sort is unchecked against measurements", "r²SCAN": -2.63, "RPBE": -2.62, "PBEsol": -2.57}], "agreement": {"margin": 0.1, "all methods": {"on_each_member's_sign": {"agree": 2, "disagree": 0}, "on_each_pair's_order": {"agree": 1, "disagree": 0}}, "RPBE against r²SCAN": {"on_each_member's_sign": {"agree": 2, "disagree": 0}, "on_each_pair's_order": {"agree": 1, "disagree": 0}, "mean_difference": 0.02, "mean_absolute_difference_as_percent_of_the_mean_size": 0.7, "mean_absolute_difference_in_changes_between_members_as_percent_of_their_mean_size": 7.7}, "PBEsol against r²SCAN": {"on_each_member's_sign": {"agree": 2, "disagree": 0}, "on_each_pair's_order": {"agree": 1, "disagree": 0}, "mean_difference": 0.08, "mean_absolute_difference_as_percent_of_the_mean_size": 2.9, "mean_absolute_difference_in_changes_between_members_as_percent_of_their_mean_size": 15.4}}}, {"quantity": "C 1s binding energy from the Fermi level, in eV", "methods_and_checks": ["Plane-wave PAW DFT in VASP 6.6.1, as the difference of total energies with and without a core hole, corrected on a surface for the hole's periodic images. Each functional takes the same structure, which r²SCAN+rVV10 in our DFT code relaxed, mostly from a learned potential's proposal. Each element's binding energies are tied to one measured line, so the functionals' agreement on their size shows little, and it's their changes between members that test them. The runs have a frozen core, and on our test molecules r²SCAN's 2p shifts of Al, Si, P and S were on average 6 to 7% larger than all-electron PySCF's, by up to 0.6 eV, and some metals' were off by as large a share or more. A small shift whose initial- and final-state parts nearly cancel can be off by a larger one. A member with unlike atoms of an element gives the sort that its note names. Unless the quantity names an element, that atom can be of another element from one member to the next, as the one that binds comes first. Outside metals each face has its own zero, its vacuum level, so a change of binding energy between faces includes that of their potentials, and spectra wouldn't show it as it stands. Members can differ in their site and coverage, and their own records have the known errors."], "members": [{"member": "GaMe3", "note": "1s of C in CH3, bonded to 3 H, and to Al of the surface; its sort is unchecked against measurements", "r²SCAN": 283.05, "RPBE": 283.12, "PBEsol": 283.19}, {"member": "InMe3", "note": "1s of C in CH3, bonded to 3 H, and to Al of the surface; its sort is unchecked against measurements", "r²SCAN": 283.12, "RPBE": 283.18, "PBEsol": 283.23}], "agreement": {"margin": 0.1, "all methods": {"on_each_member's_sign": {"agree": 2, "disagree": 0}, "on_each_pair's_order": {"agree": 0, "disagree": 0, "too_close_to_tell": 1}}, "RPBE against r²SCAN": {"on_each_member's_sign": {"agree": 2, "disagree": 0}, "on_each_pair's_order": {"agree": 0, "disagree": 0, "too_close_to_tell": 1}, "mean_difference": 0.065, "mean_absolute_difference_as_percent_of_the_mean_size": 0.0, "mean_absolute_difference_in_changes_between_members_as_percent_of_their_mean_size": null}, "PBEsol against r²SCAN": {"on_each_member's_sign": {"agree": 2, "disagree": 0}, "on_each_pair's_order": {"agree": 0, "disagree": 0, "too_close_to_tell": 1}, "mean_difference": 0.125, "mean_absolute_difference_as_percent_of_the_mean_size": 0.0, "mean_absolute_difference_in_changes_between_members_as_percent_of_their_mean_size": null}}}, {"quantity": "shift from the substrate's own line, of a surface atom that the species has changed, in eV", "methods_and_checks": ["Plane-wave PAW DFT in VASP 6.6.1, as the difference of total energies with and without a core hole, corrected on a surface for the hole's periodic images. Each functional takes the same structure, which r²SCAN+rVV10 in our DFT code relaxed, mostly from a learned potential's proposal. Each element's binding energies are tied to one measured line, so the functionals' agreement on their size shows little, and it's their changes between members that test them. The runs have a frozen core, and on our test molecules r²SCAN's 2p shifts of Al, Si, P and S were on average 6 to 7% larger than all-electron PySCF's, by up to 0.6 eV, and some metals' were off by as large a share or more. A small shift whose initial- and final-state parts nearly cancel can be off by a larger one. A member with unlike atoms of an element gives the sort that its note names. Unless the quantity names an element, that atom can be of another element from one member to the next, as the one that binds comes first. Outside metals each face has its own zero, its vacuum level, so a change of binding energy between faces includes that of their potentials, and spectra wouldn't show it as it stands. Members can differ in their site and coverage, and their own records have the known errors."], "members": [{"member": "GaMe3", "note": "2p3/2 of surface Al bonded to 6 Al, and to C of the species; its sort is unchecked against measurements", "r²SCAN": -0.11, "RPBE": -0.06, "PBEsol": -0.04}, {"member": "InMe3", "note": "2p3/2 of surface Al bonded to 6 Al, and to C of the species; its sort is unchecked against measurements", "r²SCAN": -0.09, "RPBE": -0.04, "PBEsol": -0.03}], "agreement": {"margin": 0.1, "all methods": {"on_each_member's_sign": {"agree": 0, "disagree": 0, "too_close_to_tell": 2}, "on_each_pair's_order": {"agree": 0, "disagree": 0, "too_close_to_tell": 1}}, "RPBE against r²SCAN": {"on_each_member's_sign": {"agree": 0, "disagree": 0, "too_close_to_tell": 2}, "on_each_pair's_order": {"agree": 0, "disagree": 0, "too_close_to_tell": 1}, "mean_difference": 0.05, "mean_absolute_difference_as_percent_of_the_mean_size": null, "mean_absolute_difference_in_changes_between_members_as_percent_of_their_mean_size": null}, "PBEsol against r²SCAN": {"on_each_member's_sign": {"agree": 0, "disagree": 0, "too_close_to_tell": 2}, "on_each_pair's_order": {"agree": 0, "disagree": 0, "too_close_to_tell": 1}, "mean_difference": 0.065, "mean_absolute_difference_as_percent_of_the_mean_size": null, "mean_absolute_difference_in_changes_between_members_as_percent_of_their_mean_size": null}}}]}